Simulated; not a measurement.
{"formula": "Nb3Te4Se2", "space_group": "P3m1", "property": "band gap", "method": {"name": "HSE06, without phonons or spin–orbit coupling", "program": "dft", "known_error": "In our tests HSE06 left no gap in two magnets that are measured to have one of about 1 eV or more."}, "notes": ["The calculation keeps the crystal's symmetry, so it could miss a gap that needs orbitals or charges to order, or atoms to pair.", "Spin–orbit coupling, which is left out, can open a gap in a partly filled 4d or 5d shell.", "An atomic sphere holds only a third to three quarters of a 4d or 5d ion's spin.", "The remaining notes are on the crystal's structure and ground state.", "r²SCAN+rVV10 can give a metal moments that are too large, or that the real one lacks, and can choose the wrong order."], "caution": "The crystal's structure or ground state is in some doubt; see the notes after the results.", "values": {"band_gap_eV": 0.0, "sizes_of_the_largest_moments_within_atomic_spheres_μB": {"Nb": 0.67}}, "structure": {"cell": {"a": 3.614, "c": 21.232}, "sites": [["Nb", "1a", 0, 0, 0], ["Nb", "1a", 0, 0, 0.3475], ["Nb", "1b", "1/3", "2/3", 0.6655], ["Te", "1a", 0, 0, 0.578], ["Te", "1a", 0, 0, 0.7529], ["Te", "1b", "1/3", "2/3", 0.0876], ["Te", "1b", "1/3", "2/3", 0.9126], ["Se", "1b", "1/3", "2/3", 0.2709], ["Se", "1b", "1/3", "2/3", 0.4241]], "relaxed_in": "r²SCAN+rVV10", "starting_structure": "a calculated one from the Alexandria database"}, "ground_state": {"method": "r²SCAN+rVV10", "program": "dft", "energy_above_hull_meV_per_atom": 42, "band_gap_eV": 0.0, "band_gap_with_spin_orbit_eV": 0.0, "magnetic_order": "antiferromagnetic", "kind_of_order_is_decided_in_this_method": false}, "notes_on_the_results": {"notes": ["The remaining notes are on the crystal's structure and ground state.", "The magnetic order is undecided, since the lowest states are too close to rank with confidence."]}, "run_times": {"this_property": ["HSE06 single point with band energies, 2 runs (18 atoms, 64 k-points, bands at 5 k-points, spin-polarised): 2.7 to 3.3 min each on 32 vCPUs (AMD EPYC).", "PBEsol+U single point, 6 runs (18 atoms, 16 k-points, spin-polarised): 17 to 42 s each on 4 vCPUs (AMD EPYC), summing to 3.0 min.", "PBEsol+U search for the lowest filling of the orbitals (18 atoms, 16 k-points, spin-polarised, light settings): 3.6 min on 4 vCPUs (AMD EPYC).", "Together these used 3.7 vCPU-hours."]}}